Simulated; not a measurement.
{"formula": "Ag2SiS3", "space_group": "Cc", "property": "surface energy and band edges", "of": {"face": "(1 1 -1)", "terminations": ["S, with S at 0.30 Å and AgSi at 0.42 Å beneath it as cut", "Ag, with Ag at 0.11 Å and 2 S at 0.33 Å beneath it as cut"]}, "method": {"name": "r²SCAN on a slab", "program": "dft"}, "notes": ["The cut breaks 9.3 Ag–S (2.51 to 2.64 Å) and 1.9 Si–S (2.22 Å) bonds per nm², for the two new faces together.", "The slab's two sides differ, so its energy and stress are their means, and any pair of numbers is in the order of the terminations.", "The slab is bare and stoichiometric. A learned potential (PET-OMat) chose its cut.", "The remaining notes are on the crystal's structure and ground state.", "r²SCAN puts Cu's and Ag's filled d levels too high, so such a compound's gap is typically 0.6 to 1.1 eV too narrow, and can close."], "caution": "Some of these results are doubtful; see the notes after them.", "values": {"mean_surface_energy_J_per_m2": null, "ionisation_energy_eV": null, "electron_affinity_eV": null}, "structure": {"cell": {"a": 6.601, "b": 12.344, "c": 6.428, "beta": 103.86}, "sites": [["Ag", "4a", 0, 0.0999, 0], ["Ag", "4a", 0.0319, 0.2621, 0.5146], ["Si", "4a", 0.4778, 0.0792, 0.4841], ["S", "4a", 0.1036, 0.4399, 0.3373], ["S", "4a", 0.1292, 0.282, 0.9156], ["S", "4a", 0.1543, 0.0806, 0.4098]], "relaxed_in": "r²SCAN", "starting_structure": "a calculated one from the Open Quantum Materials Database", "slab": {"atoms": 60, "thickness_A": 23.7, "surface_cell": {"a": 7.0, "b": 8.03, "gamma": 107.3}}}, "ground_state": {"method": "r²SCAN", "program": "dft", "energy_above_hull_meV_per_atom": 14, "magnetic_order": "none"}, "notes_on_the_results": {"notes": ["As cut, the slab has an electric field inside, from a polar cut or from charge that passes between its sides, and it wasn't relaxed. Another termination of this face needn't have one. Such a field tilts a slab's levels, and makes its energy depend on its thickness. So its figures are unreliable, and none is given as a value.", "The remaining notes are on the crystal's structure and ground state.", "Started from a learned potential's guess instead, DFT relaxes the crystal into another form, with space group Cc and 20.89 Å³ per atom, which is 10 meV per atom lower.", "Another structure of this formula, one from the Materials Project in space group P2_1/c, lies 11 meV per atom below the crystal."], "on_the_method": {"known_error": "None applies, since it gives no value."}}, "run_times": {"this_property": ["The learned potential PET-OMat, first guess at the structure, which DFT may not use (12 atoms): 9 s on 4 vCPUs (AMD EPYC).", "The learned potential PET-OMat, screening and relaxations of candidate slabs, 5 runs (at most 128 atoms): from 81 s (1 face) to 7.7 min (14 faces) on 16 vCPUs (AMD EPYC), summing to 15 min.", "r²SCAN single point, 17 runs: from 12 s (24 atoms, 36 k-points) to 5.1 min (120 atoms, 35 k-points, cell with vacuum) on 16 vCPUs, summing to 32 min.", "r²SCAN single point, 9 runs: from 18 s (12 atoms, 4×4×4 k-mesh) to 51 s (24 atoms, 16 k-points, cell with vacuum) on 4 vCPUs (Intel Xeon), summing to 4.8 min.", "r²SCAN relaxation in a fixed cell, 3 runs (9 k-points, cell with vacuum): from 25 s (24 atoms, 7 steps) to 41 s (36 atoms, 8 steps) on 16 vCPUs (Intel Xeon), summing to 93 s.", "r²SCAN single point with band energies (36 atoms, 16 k-points, bands at 20 k-points, cell with vacuum): 93 s on 16 vCPUs (Intel Xeon).", "r²SCAN single point with band energies, 2 runs (12 atoms, bands at 1 k-point): 19 s (36 k-points) and 21 s (30 k-points) on 4 vCPUs (Intel Xeon).", "HSE06 single point with band energies (12 atoms, 36 k-points, bands at 2 k-points): 24 s on 16 vCPUs (Intel Xeon).", "HSE06 single point (24 atoms, 4 k-points, cell with vacuum): 17 s on 16 vCPUs (Intel Xeon).", "Together these used 14 vCPU-hours.", "These runs were for 9 cuts of its faces together."]}}